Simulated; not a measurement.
{"formula": "Cs3InAs2", "space_group": "Ibam", "property": "effective masses", "method": {"name": "r²SCAN+rVV10 without spin–orbit coupling or phonons, as the bare bands' conductivity masses, averaged over each edge's carriers at 300 K", "program": "The DFT code and BoltzTraP2 26.3.1", "known_error": "In our tests against HSE06 with spin–orbit coupling, r²SCAN's mean masses were 8% off for the electrons of 12 semiconductors and 13% off for the holes of nine, which were mostly too light."}, "notes": ["A carrier's mass is the harmonic mean over directions.", "The distance to the next band is the least at one k-point, among the states within 0.1 eV of the edge."], "caution": "The crystal's structure or ground state is in some doubt; see the notes after the results.", "values": {"electron_mass_mₑ": 0.22, "electron_masses_by_direction_mₑ": {"along a": 0.2, "along c": 0.23, "along b": 0.24}, "electron_density_of_states_mass_mₑ": 0.21, "effective_density_of_conduction_states_at_300_K_per_cm3": 2.4e+18, "conduction_bottom_at": "Γ", "distance_to_the_next_conduction_band_eV": 0.8, "hole_mass_mₑ": 1.9, "hole_masses_by_direction_mₑ": {"along a": 1.3, "along c": 1.7, "along b": 4.5}, "hole_density_of_states_mass_mₑ": 3.1, "effective_density_of_valence_states_at_300_K_per_cm3": 1.4e+20, "valence_top_at": "Γ", "distance_to_the_next_valence_band_eV": 0.04}, "structure": {"cell": {"a": 8.377, "b": 15.709, "c": 7.182}, "sites": [["Cs", "4a", 0, 0, 0.25], ["Cs", "8j", 0.2216, 0.3238, 0], ["In", "4b", 0.5, 0, 0.25], ["As", "8j", 0.1746, 0.5929, 0]], "relaxed_in": "r²SCAN+rVV10", "starting_structure": "a calculated one, made by putting other elements into a structure from the Materials Project or the Crystallography Open Database and relaxing it with the learned potential PET-OMat"}, "ground_state": {"method": "r²SCAN+rVV10", "program": "dft", "energy_above_hull_meV_per_atom": 3, "magnetic_order": "none"}, "notes_on_the_results": {"notes": ["The remaining notes are on the crystal's structure and ground state.", "At its size, the gap in r²SCAN+rVV10 is typically 20 to 40% too narrow, by our tests, and can be under half the real one."]}, "run_times": {"this_property": ["r²SCAN+rVV10 single point with band energies, 6 runs (12 atoms, 48 k-points): from 10 s (bands at 26 k-points) to 26 s (bands at 320 k-points) on 16 vCPUs, summing to 97 s.", "r²SCAN+rVV10 single point with band energies (12 atoms, 48 k-points, bands at 1 k-point): 29 s on 4 vCPUs (Intel Xeon).", "BoltzTraP2, band interpolation and Boltzmann transport (12 atoms, 5 bands, 517 irreducible k-points): 9 s on 4 vCPUs (AMD EPYC).", "Together these used 28 vCPU-minutes."]}}